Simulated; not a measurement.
{"formula": "CaAu2F12", "space_group": "P-4m2", "property": "electric field gradients and quadrupole couplings", "method": {"name": "r²SCAN+rVV10", "program": "dft", "known_error": "These runs use's own PAW data, which differ from the ground state's."}, "notes": ["The gradients are for atoms at rest. Vzz is the tensor's principal value of largest size. A coupling is the size of eQVzz/h, for the isotope's tabulated quadrupole moment Q (Stone, IAEA, INDC(NDS)-0833, 2021). A site's number counts its element's sites in the structure's order.", "Spin–orbit coupling is left out, which can move the gradients at and beside Au. In our tests it moved some heavy elements' by next to nothing, and Bi's in Bi₂Se₃ by over half.", "The remaining notes are on the crystal's structure and ground state.", "A real form can lie above another if it is made at high pressure or temperature. DFT can also misrank two forms, as r²SCAN puts rutile above anatase, and hcp Co above bcc.", "In our tests on compounds of Rh, Ir, Pd, Pt or Au with oxygen or a halogen, the gap in r²SCAN+rVV10 was typically 30 to 50% narrower than HSE06's, which may itself be too wide."], "structure": {"cell": {"a": 6.015, "c": 6.465}, "sites": [["Ca", "1a", 0, 0, 0], ["Au", "2g", 0, 0.5, 0.2391], ["F", "2g", 0, 0.5, 0.5316], ["F", "2g", 0, 0.5, 0.9435], ["F", "8l", 0.2066, 0.2579, 0.2282]], "relaxed_in": "r²SCAN+rVV10", "starting_structure": "a calculated one from the Materials Project"}, "values": {"sites": {"Ca": {"Vzz_1e21_V_per_m2": -0.59, "asymmetry": 0.0, "isotope": "43Ca", "quadrupole_coupling_size_MHz": 0.58, "highest_NQR_line_MHz": 0.124}, "Au": {"Vzz_1e21_V_per_m2": -13.1, "asymmetry": 0.06, "Vzz_axis": "along c (towards a neighbouring F)", "isotope": "197Au", "quadrupole_coupling_size_MHz": 173, "highest_NQR_line_MHz": 86.8}, "F1": {"Vzz_1e21_V_per_m2": 32.7, "asymmetry": 0.0}, "F2": {"Vzz_1e21_V_per_m2": 27.2, "asymmetry": 0.17}, "F3": {"Vzz_1e21_V_per_m2": 27.6, "asymmetry": 0.15}}}, "ground_state": {"method": "r²SCAN+rVV10", "program": "dft", "energy_above_hull_meV_per_atom": 34, "magnetic_order": "none"}, "notes_on_the_results": {"notes": ["By Löwdin's projections in the DFT code, Au's d orbitals hold 8.25 electrons, and dxy + dx²−y² − (dxz + dyz)/2 − dz² is −0.03, with z along the axis of Vzz. These counts move charge from anions to cations, so they compare only between sites with like neighbours, and to about 0.03 electron. A positive imbalance makes Vzz more positive, but uneven p orbitals, which aren't counted, often outweigh it.", "The gradient at Au is less sure than the known error says. Those of linear gold(I) were 11 to 38% too small, and those of square-planar gold(III) up to 1.9 mm/s off, most of all where the measured one is near zero.", "The remaining notes are on the crystal's structure and ground state.", "The crystal lies 34 meV per atom above another structure of this formula, one built by analogy in space group C2."]}, "run_times": {"this_property": ["r²SCAN+rVV10 single point with electric field gradients (15 atoms, 144 k-points): 24 s on 4 vCPUs (Intel Xeon).", "r²SCAN+rVV10 single point (15 atoms, 144 k-points): 25 s on 4 vCPUs (AMD EPYC).", "Together these used 3.3 vCPU-minutes."]}}